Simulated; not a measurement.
{"property": "capture of carriers at a defect's level", "host": "monoclinic HfO₂", "formula": "HfO2", "space_group": "P2_1/c", "defect": "Ba on a site of Hf next to Ta on a site of Hf", "symbol": "Ba_Hf–Ta_Hf", "level": "(0/-1)", "series": ["Capture at the levels of Ba_Hf–Ta_Hf in monoclinic HfO₂", "Capture at the (0/-1) level of Ba_Hf in monoclinic HfO₂, alone and with a neighbouring defect", "Capture at the (0/-1) level of Ta_Hf in monoclinic HfO₂, alone and with a neighbouring defect"], "method": "Every value is calculated by DFT, and not measured, in our plane-wave PAW DFT code. Each is under its method's name: the screened hybrid HSE06; DD-r²SCAN, which is r²SCAN with a share of 1/ε∞ = 0.22 of unscreened exact exchange; the middle-range hybrid HISS; or plain r²SCAN, whose gap is too narrow. The cell has 144 sites, on r²SCAN's lattice, with one mean-value k-point and smooth cutoffs centred on 510 eV (HSE06 and HISS) and 540 eV (DD-r²SCAN and r²SCAN). Each charge's start came from a search of many sites, shapes and spins in r²SCAN and HSE06, on an earlier build. HSE06 relaxed those starts. To find two states that a downhill path joins, one charge's structure is then given the other charge and relaxed. Each method relaxed both states at those spins, and followed each along the line through the minima, with closed shells kept unpolarised. Lower electronic states were searched for at both minima's structures, and not at the other points. The points take a looser SCF tolerance than the default, which moved a test's energy by under 0.2 meV. Where the carrier leaves its orbital on the defect, the difference of the two curves is extended as a straight line. Levels have Kumagai and Oba's correction (Phys. Rev. B 89, 195205), and count from that method's own band edges. The ions beyond the cell are added, as a second vibration that a point charge displaces, to the relaxation energies, Huang–Rhys factors, light, barriers and cross-sections. Cross-sections follow Alkauskas, Yan and Van de Walle (Phys. Rev. B 90, 075202), on each method's anharmonic curves. All take HSE06's electron–phonon coupling with the bands within 26 meV of the edge, uncorrected for the cell's charge, and a point charge's Sommerfeld factor at HSE06's harmonic mean mass. That analysis is by our own code. There is no spin–orbit coupling, dispersion term, vibrational entropy or narrowing of the gap by vibrations.", "lab_check": {"result": "This kind missed most of the marks that were set before it was compared with measurements. Only its levels passed. The figures are HSE06's, mostly for Si, Ge and GaN, and no gate oxide or silicon nitride was checked.", "levels": "Passed in HSE06 and DD-r²SCAN, and missed in the other two. 55 of 57 were found, and missed by 0.13 eV on average (10% of the gap), and by up to 0.67. DD-r²SCAN's missed by 0.13, HISS's by 0.18 and r²SCAN's by 0.28. Differences within a host missed by 0.14 eV, which is 90% of their mean size, though those over 0.2 eV had the right sign in 93% of pairs. The only three in oxides (Ga₂O₃ and ZnO) were all about 0.4 eV too shallow (34 to 71% of their depth). HSE06's gaps of GaN and AlN are 8% too narrow, and the other hybrids' 5 to 16% too wide. Oxides' gaps may be further off.", "relaxation_energies": "Missed. 20 were too large by 0.17 eV on average (53% of the measured mean), as an offset and not a factor, and the other hybrids' were larger still. In GaN about 0.07 eV of that comes from how the measured ones are defined. Changes within a host were good to 28%, and those over 0.1 eV had the right sign in 96% of pairs. Ten phonon energies were 37% too low, largely as they leave out the ions beyond the cell.", "light": "Missed. All 16 energies were too low, by 0.45 eV on average (17%; DD-r²SCAN's missed by 12% and HISS's by 11%) and by up to 1.3 in ZnO, though changes over 0.2 eV within a host all had the right sign. Ten widths in GaN were within 11% on average, but their order was unreliable.", "cross_sections": "Missed badly. 30 of 44 got a value. The 16 that release under three times their relaxation energy were off by a median factor of 10, and by up to 10⁵. The other 14 were off by a median factor of about 6,000, and by up to 10¹⁰ or more, nearly all too low, as were all 7 at attractive centres.", "barriers": "Missed. The cross-sections' own had a value for only 11, which missed by 0.02 eV on average, or as much as their size. Of the 16 classical barriers on the curves, 8 were under 0.1 eV, and the rest were 0.12 to 2.3 eV. So a high barrier or a small cross-section here doesn't show that the real capture is slow."}, "known_error": "A random sample, of 69 levels of 25 defects, was repeated in HSE06 in a cell about twice as large, at one k-point. In gaps over 2 eV the levels moved by 0.3% of the gap on average, the relaxation energies by 1.5% of their mean and the barriers by 5% of theirs. In narrower gaps those were 1.3%, 7% and 27%, the last mostly in a few cases. Cross-sections typically moved under twofold, but at worst by over 10⁵ (in Ge). By the later, fuller set of those repeats, about one in nine distances between the minima, and one in seven Huang–Rhys factors, moved by 10% or more. Searching 26 crossings in all coordinates changed their barriers by about 20% of their mean, and lowered 5 by over 0.1 eV. In a small cell, VASP's HSE06 repeated 172 sums of the two relaxation energies to 0.3% of their mean in the wider gaps, and to 0.5% in the narrower. In one more it ended in another electronic state, and was 55% higher. A barrier that rests on an extended curve is rough. Searching 61 defects again, with three times the random moves, found a lower state at 7 of their 183 stable charges (4%).", "definitions": "Q is the mass-weighted distance along the straight line from the higher charge's minimum (x = 0) to the lower's (x = 1). A charge's relaxation energy is its energy at the other's structure above its own minimum. Its phonon energy is from the cell's curvature along Q about that minimum, and its Huang–Rhys factor counts the phonons in its relaxation. A barrier on the curves is the least classical energy at which the two states meet, with the carrier at its band's edge. Tunnelling or a crossing off the line can make a real activation energy far lower, and a repulsive centre's field adds to it. Marcus's is (released − λ)²/4λ, for the mean relaxation energy λ, where the two are within twofold. A capture is inverted if it releases more than the final charge's relaxation energy. Light's energies are vertical ones, between the level and that band's edge. They're given where they lie in the gap and both charges keep the carrier on the defect, and don't show that it glows. A width is at half height, for a Gaussian. It takes one vibration along the line for all those in the cell, and so is narrower than they would give wherever soft and stiff ones both take part. A cross-section is for direct capture by many phonons alone, into one final structure, and is the coefficient over √(3kT/m), with the density-of-states mass. It leaves out capture through excited or hydrogen-like states, other vibrations, Auger capture and light, so a real one can be far larger. The carrier is taken to be in its band, though many oxides trap holes by themselves. A host's atom between the sites, with an empty site beside it, has sometimes just swung aside by about 1 Å, with its bonds whole. A small v is a vacancy.", "notes_with_values_in_HSE06_unless_they_name_another_method": ["In this host HSE06 traps a hole with no defect, about 0.11 eV from its band's edge. So a defect binds one only by as much as its level is deeper than that.", "Some of these results are doubtful; see the notes after them."], "band_gap_eV": {"HSE06": 5.72, "DD-r²SCAN": 6.58, "HISS": 6.58, "r²SCAN": 4.59}, "level_above_valence_band_eV": {"HSE06": 1.4, "DD-r²SCAN": 1.88, "HISS": 1.86, "r²SCAN": 0.75}, "distance_between_the_minima_u½Å": {"HSE06": 4.81, "DD-r²SCAN": 4.99, "HISS": 4.85, "r²SCAN": 4.78}, "longest_move_of_an_atom_Å": {"HSE06": 0.29, "DD-r²SCAN": 0.31, "HISS": 0.32, "r²SCAN": 0.27}, "part_of_each_relaxation_energy_from_ions_beyond_the_cell_eV": 0.28, "states": [{"charge": 0, "net_spin_μB": 1, "structure_in_HSE06": "One Ba lies 0.37 Å from a 7-fold site of Hf, with 8 O at 2.39 to 3.29 Å. One Ta lies on a 7-fold site of Hf, with 7 O at 1.85 to 2.23 Å. Those two atoms are 3.96 Å apart.", "relaxation_is_a_rough_one_from_an_extended_curve_in": "r²SCAN", "relaxation_energy_eV": {"HSE06": 1.21, "DD-r²SCAN": 1.32, "HISS": 1.4, "r²SCAN": 0.92}, "phonon_energy_meV": {"HSE06": 20, "DD-r²SCAN": 21, "HISS": 22, "r²SCAN": 18}, "Huang_Rhys_factor": {"HSE06": 49.0, "DD-r²SCAN": 54.0, "HISS": 54.0, "r²SCAN": 39.0}}, {"charge": -1, "net_spin_μB": 0, "structure_in_HSE06": "One Ba lies on a 7-fold site of Hf, with 7 O at 2.33 to 2.57 Å. One Ta lies on a 7-fold site of Hf, with 7 O at 1.84 to 2.21 Å. Those two atoms are 4.01 Å apart.", "relaxation_energy_eV": {"HSE06": 1.63, "DD-r²SCAN": 1.7, "HISS": 1.78, "r²SCAN": 1.44}, "phonon_energy_meV": {"HSE06": 22, "DD-r²SCAN": 22, "HISS": 23, "r²SCAN": 21}, "Huang_Rhys_factor": {"HSE06": 64.0, "DD-r²SCAN": 68.0, "HISS": 69.0, "r²SCAN": 58.0}}], "electron_capture": {"reaction": "Ba_Hf–Ta_Hf(0) + e⁻ → Ba_Hf–Ta_Hf(-1)", "centre": "neutral", "energy_released_eV": {"HSE06": 4.32, "DD-r²SCAN": 4.7, "HISS": 4.71, "r²SCAN": 3.83}, "Marcus's_barrier_eV": {"HSE06": 1.48, "DD-r²SCAN": 1.69, "HISS": 1.53, "r²SCAN": 1.49}, "emitted_light_eV": {"HSE06": 2.69, "DD-r²SCAN": 3.0, "HISS": 2.93, "r²SCAN": 2.39}, "its_width_at_0_K_eV": {"HSE06": 0.56, "DD-r²SCAN": 0.56, "HISS": 0.58, "r²SCAN": 0.52}, "absorbed_light_that_frees_the_carrier_eV": {"HSE06": 5.52, "DD-r²SCAN": 6.02, "HISS": 6.12}, "direct_multiphonon_cross_section_at_300_K_cm²": {"HSE06": "under 1e-24", "DD-r²SCAN": "under 1e-24", "HISS": "under 1e-24", "r²SCAN": 2e-24}, "in_HSE06": {"coupling_eV_per_u½Å": 0.018, "coupling_taken_at": "Ba_Hf–Ta_Hf(-1)", "Sommerfeld_factor_at_300_K": 1.0}}, "hole_capture": {"reaction": "Ba_Hf–Ta_Hf(-1) + h⁺ → Ba_Hf–Ta_Hf(0)", "centre": "attractive", "energy_released_eV": {"HSE06": 1.4, "DD-r²SCAN": 1.88, "HISS": 1.86, "r²SCAN": 0.75}, "barrier_rests_on_an_extended_curve_in": "HSE06, DD-r²SCAN, HISS and r²SCAN", "barrier_on_the_curves_eV": {"HSE06": 0.01, "HISS": 0.06, "r²SCAN": 0.01}, "Marcus's_barrier_eV": {"HSE06": 0.0, "DD-r²SCAN": 0.02, "HISS": 0.01, "r²SCAN": 0.04}, "emitted_light_eV": {"HSE06": 0.2, "DD-r²SCAN": 0.56, "HISS": 0.46}, "its_width_at_0_K_eV": {"DD-r²SCAN": 0.44}, "absorbed_light_that_frees_the_carrier_eV": {"HSE06": 3.03, "DD-r²SCAN": 3.58, "HISS": 3.65, "r²SCAN": 2.19}, "doubts_on_the_cross_section": "A value over 1.4e-14 cm² passes what s-wave scattering allows at 300 K, so it only shows that the capture is very fast.", "direct_multiphonon_cross_section_at_300_K_cm²": {"HSE06": 2.4e-14, "DD-r²SCAN": 2.9e-15, "HISS": 6.8e-15, "r²SCAN": 2.4e-14}, "its_range_among_the_hybrids_in_decades": 0.9, "in_HSE06": {"coupling_eV_per_u½Å": 0.0047, "coupling_taken_at": "Ba_Hf–Ta_Hf(0)", "Sommerfeld_factor_at_300_K": 15.0, "coefficient_at_300_K_cm³_per_s": 1.6e-07, "cross_section_cm²": {"150 K": 4.5e-14, "450 K": 1.6e-14}, "its_activation_energy_near_300_K_eV": -0.02}}, "agreement_between_methods": {"the_level_lies": {"in the gap's lower half": "HSE06, DD-r²SCAN, HISS and r²SCAN"}, "the_lower_barrier_on_the_curves_is": {"the hole's": "HSE06, DD-r²SCAN, HISS and r²SCAN"}, "the_electron's_capture_is": {"inverted": "HSE06, DD-r²SCAN, HISS and r²SCAN"}, "the_hole's_capture_is": {"inverted": "HSE06, DD-r²SCAN and HISS", "not inverted": "r²SCAN"}, "range_of_λ_among_the_hybrids_as_percent_of_its_mean": 12}, "atoms_in_HSE06": {"orbital_that_takes_the_carrier": "By Löwdin's projections at x = 0.5 and one k-point, which can make like atoms differ, it has 40% on O9 (mostly p) and 39% on O14 (mostly p), and 8% on the half of the atoms that is furthest from the defect.", "bonds_and_near_distances_that_change_most_Å_from_0_to_-1": ["O9–O14 2.04 → 2.35", "Hf2–O14 2.737 → 2.444", "O13–Ba1 3.290 → 3.514", "O9–Hf1 2.898 → 3.093", "O15–Hf2 2.077 → 2.210", "Hf3–O14 2.136 → 2.035", "O9–Ba1 2.429 → 2.332"], "columns": "atom | place at x = 0, in Å from the defect's middle | move to x = 1, in Å | moments at x = 0 and 1, in μB | Bader charges likewise", "nearest_atoms": ["Ba1 | -1.33 -1.46 0.17 | -0.18 0.08 0.02 | 0.04 0.00 | 1.58 1.55", "Ta1 | 1.33 1.46 -0.17 | 0.00 -0.02 -0.01 | 0.00 0.00 | 3.07 3.07", "O2 | 0.23 2.93 0.49 | 0.01 -0.01 -0.01 | 0.00 0.00 | -1.32 -1.33", "O3 | 1.95 0.05 1.21 | 0.01 -0.03 0.00 | 0.00 0.00 | -1.38 -1.38", "O4 | 2.86 2.49 -1.10 | 0.00 -0.01 0.00 | 0.00 0.00 | -1.38 -1.39", "O5 | 0.66 2.04 -2.08 | 0.00 -0.01 -0.01 | 0.00 0.00 | -1.34 -1.34", "O6 | 2.44 2.46 1.46 | 0.00 -0.03 -0.01 | 0.00 0.00 | -1.39 -1.39", "O7 | 2.34 -0.14 -1.35 | 0.00 0.00 0.01 | 0.00 0.00 | -1.40 -1.40", "O8 | -2.45 -2.90 -1.36 | 0.00 -0.01 -0.02 | 0.00 0.00 | -1.38 -1.39", "O9 | 0.87 -2.34 0.71 | -0.27 0.07 -0.09 | 0.42 0.00 | -1.10 -1.34", "O10 | -0.75 -0.56 2.45 | -0.01 0.01 0.01 | 0.00 0.00 | -1.34 -1.34", "O11 | -2.85 -2.95 1.54 | -0.04 -0.02 0.03 | 0.00 0.00 | -1.39 -1.38", "O12 | -2.75 -0.08 -1.49 | -0.05 0.04 -0.04 | 0.01 0.00 | -1.39 -1.40", "O13 | 0.48 -3.11 -2.02 | 0.06 -0.04 -0.02 | 0.00 0.00 | -1.38 -1.37", "Hf1 | 3.49 -1.19 0.25 | 0.01 -0.05 0.04 | 0.00 0.00 | 2.78 2.78", "Hf2 | 1.34 -4.00 -0.33 | 0.02 0.14 0.14 | 0.00 0.00 | 2.75 2.75", "O14 | 2.66 -2.63 1.65 | 0.04 -0.14 -0.10 | 0.48 0.00 | -1.08 -1.39", "Hf3 | 3.12 -4.28 2.92 | 0.01 0.04 -0.03 | 0.01 0.00 | 2.76 2.76", "O15 | 2.43 -5.40 -1.41 | 0.00 0.02 0.02 | 0.00 0.00 | -1.41 -1.42"]}, "curves_in_HSE06": {"columns": "x | Q in u½Å | the cell's energy in eV above its own minimum, of Ba_Hf–Ta_Hf(0) | of Ba_Hf–Ta_Hf(-1). Brackets mark a point that the curve leaves out, as one charge's electrons are changing their state there or before it, and a dash one that wasn't obtained.", "points": ["-1.38 | -6.62 | 2.610 | (7.496)", "-1.03 | -4.96 | 1.414 | 5.636", "-0.69 | -3.34 | 0.616 | 3.918", "-0.36 | -1.72 | 0.156 | 2.496", "0.00 | 0.00 | 0.000 | 1.343", "0.25 | 1.20 | 0.070 | 0.753", "0.50 | 2.41 | 0.267 | 0.334", "0.75 | 3.61 | 0.566 | 0.084", "1.00 | 4.81 | 0.925 | 0.000", "1.32 | 6.37 | (1.267) | 0.142", "1.66 | 8.00 | – | 0.607", "2.00 | 9.62 | – | 1.411", "2.34 | 11.28 | – | 2.614"]}, "host_crystal": {"primitive_cell_Å": ["5.1136 0.0000 -0.0068", "0.0000 5.1816 0.0000", "-0.8647 0.0000 5.2237"], "supercell_matrix": [[-1, 2, -1], [1, 2, 1], [2, -1, -1]], "nearest_image_Å": 12.4, "means_over_directions_in_r²SCAN": {"optical_permittivity": 4.55, "static_permittivity": 17.6, "mean_longitudinal_optical_phonon_meV": 83}, "masses_of_one_band_and_valley_in_HSE06": {"electron": {"density_of_states": 1.6, "harmonic_mean": 1.3}, "hole": {"density_of_states": 3.1, "harmonic_mean": 2.7}}}, "notes_on_the_results": {"notes_with_values_in_HSE06_unless_they_name_another_method": ["Ba_Hf–Ta_Hf(0) is never the lowest charge (a negative U), by at least 0.06 eV: +1 and -1 are equal at 1.40 eV from the valence band's edge.", "This Ba_Hf–Ta_Hf(-1) lies 0.06 eV above the lowest that was found at that charge. The level between the two charges' lowest states is at 1.35 eV from the valence band's edge."]}, "run_times": ["HSE06 relaxation and search for lower electronic states in our DFT code, 3 runs (144 atoms): 33 to 38 s each on one H100.", "HSE06 in our DFT code: both charges' relaxations, the points of both curves, and the searches for lower electronic states (144 atoms): 240 s on one H100.", "HSE06 relaxation of the perfect supercell, and band edges in the primitive cell, in our DFT code (144 atoms): 19 s on one H200.", "HSE06 electron–phonon couplings with the band edges in our DFT code (144 atoms): 162 s on one H100.", "DD-r²SCAN in our DFT code: both charges' relaxations, the points of both curves, and the searches for lower electronic states (144 atoms): 275 s on one H100.", "DD-r²SCAN relaxation of the perfect supercell, and band edges in the primitive cell, in our DFT code (144 atoms): 17 s on one H200.", "HISS in our DFT code: both charges' relaxations, the points of both curves, and the searches for lower electronic states (144 atoms): 285 s on one H100.", "HISS relaxation of the perfect supercell, and band edges in the primitive cell, in our DFT code (144 atoms): 49 s on one H200.", "r²SCAN in our DFT code: both charges' relaxations, the points of both curves, and the searches for lower electronic states (144 atoms): 1,454 s on 32 vCPUs (AMD EPYC 9755).", "r²SCAN relaxation of the perfect supercell, and band edges in the primitive cell, in our DFT code (144 atoms): 20 s on 32 vCPUs (AMD EPYC)."]}